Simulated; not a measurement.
{"series": "CHCCHCCH* → CHCCH* + CHC*, on the clean faces of conductors", "what_changes": "the face", "about": "These values are gathered from the members' own records, and the series may have further members that aren't given here. A pair of members is compared in the methods that have both. The methods disagree on it if two put it in opposite orders, each by more than any stated margin, and it's otherwise too close to tell if one is within that margin. Signs are counted likewise. A percentage is null where the mean size is within the margin. Agreement between methods doesn't show that they're right.", "quantities": [{"quantity": "the reaction's energy, in eV", "methods_and_checks": ["Plane-wave PAW DFT. rev-vdW-DF2 made the structures and vibrations, from starts that learned potentials proposed, and r²SCAN+rVV10, optB88-vdW and RPBE are single points on those structures. optB88-vdW is close kin to rev-vdW-DF2, so their agreement shows little, and RPBE has no dispersion, so it binds large fragments too weakly. A star marks what is adsorbed. Each fragment is alone in its cell on a clean face, where a film that grows is crowded and rough. Energies are electronic, with no zero-point energy unless they say so. Against 9 binding energies of H, O and small molecules on Ru, Rh and Ir, derived from measurements, the mean absolute error was 0.33 eV (29% of the mean size) in rev-vdW-DF2, 0.49 (43%) in r²SCAN+rVV10, 0.33 (29%) in optB88-vdW and 0.29 (25%) in RPBE. In rev-vdW-DF2, all of them were too strong. RPBE's error is mostly that of NH₃ and two alkanes, which it binds too weakly or not at all. In rev-vdW-DF2, 7 differences between them of over 0.2 eV (0.61 on average) were 25% off, and 100% had the right sign. So rev-vdW-DF2 missed our pass mark (0.2 eV and 25%, with differences under 50% off and 85% right in sign). Trends between faces are barely tested. No measured case had a halogen, a precursor or a large ligand, or was on Mo or a compound."], "members": [{"member": "Mo(110)", "rev-vdW-DF2": -0.33, "r²SCAN+rVV10": -0.46, "optB88-vdW": -0.32, "RPBE": -0.3}, {"member": "Mo(321)", "rev-vdW-DF2": -0.56, "r²SCAN+rVV10": -0.71, "optB88-vdW": -0.52, "RPBE": -0.51}, {"member": "PtSi(011)", "rev-vdW-DF2": 0.59, "r²SCAN+rVV10": 0.53, "optB88-vdW": 0.47, "RPBE": 0.19}, {"member": "RuAl(100)", "rev-vdW-DF2": 1.06, "r²SCAN+rVV10": 1.3, "optB88-vdW": 0.85, "RPBE": 0.74}], "agreement": {"margin": 0.05, "all methods but RPBE": {"on_each_member's_sign": {"agree": 4, "disagree": 0}, "on_each_pair's_order": {"agree": 6, "disagree": 0}}, "all methods": {"on_each_member's_sign": {"agree": 4, "disagree": 0}, "on_each_pair's_order": {"agree": 6, "disagree": 0}}, "r²SCAN+rVV10 against rev-vdW-DF2": {"on_each_member's_sign": {"agree": 4, "disagree": 0}, "on_each_pair's_order": {"agree": 6, "disagree": 0}, "mean_difference": -0.025, "mean_absolute_difference_as_percent_of_the_mean_size": 22.8, "mean_absolute_difference_in_changes_between_members_as_percent_of_their_mean_size": 21.5}, "optB88-vdW against rev-vdW-DF2": {"on_each_member's_sign": {"agree": 4, "disagree": 0}, "on_each_pair's_order": {"agree": 6, "disagree": 0}, "mean_difference": -0.07, "mean_absolute_difference_as_percent_of_the_mean_size": 15.0, "mean_absolute_difference_in_changes_between_members_as_percent_of_their_mean_size": 15.2}, "RPBE against rev-vdW-DF2": {"on_each_member's_sign": {"agree": 4, "disagree": 0}, "on_each_pair's_order": {"agree": 6, "disagree": 0}, "mean_difference": -0.16, "mean_absolute_difference_as_percent_of_the_mean_size": 31.5, "mean_absolute_difference_in_changes_between_members_as_percent_of_their_mean_size": 29.4}}}, {"quantity": "the barrier, as the rise from the reactants to the highest of them, the top and the products, in eV", "methods_and_checks": ["Plane-wave PAW DFT. rev-vdW-DF2 made the structures and vibrations, from starts that learned potentials proposed, and r²SCAN+rVV10, optB88-vdW and RPBE are single points on those structures. optB88-vdW is close kin to rev-vdW-DF2, so their agreement shows little, and RPBE has no dispersion, so it binds large fragments too weakly. A star marks what is adsorbed. Each fragment is alone in its cell on a clean face, where a film that grows is crowded and rough. Energies are electronic, with no zero-point energy unless they say so. Against 15 barriers of small molecules on Ru, Rh, Ir and NiAl, derived from measurements (three are those of functionals that match molecular beams, one of them RPBE), the mean absolute error was 0.41 eV (46% of the mean size) in rev-vdW-DF2, 0.50 (55%) in r²SCAN+rVV10, 0.35 (39%) in optB88-vdW and 0.16 (18%) in RPBE. On average rev-vdW-DF2 put the 7 from the gas 0.56 eV (77%) too low, the 5 splittings on the surface 0.29 eV (31%) too low and the 3 recombinations 0.28 eV (22%) too high. In rev-vdW-DF2, 29 differences between them of over 0.2 eV (0.87 on average) were 58% off, and 86% had the right sign. So rev-vdW-DF2 missed our pass mark (0.2 eV and 25%, with differences under 50% off and 85% right in sign). RPBE met it. Trends between faces are barely tested. No measured case had a halogen, a precursor or a large ligand, or was on Mo or a silicide."], "members": [{"member": "Mo(110)", "rev-vdW-DF2": 1.06, "r²SCAN+rVV10": 1.03, "optB88-vdW": 1.12, "RPBE": 1.16}, {"member": "Mo(321)", "rev-vdW-DF2": 0.81, "r²SCAN+rVV10": 0.88, "optB88-vdW": 0.93, "RPBE": 1.02}, {"member": "PtSi(011)", "rev-vdW-DF2": 2.22, "r²SCAN+rVV10": 2.34, "optB88-vdW": 2.24, "RPBE": 2.09}, {"member": "RuAl(100)", "note": "In DFT a rough band between a minimum of the reactants and one of the products showed no saddle above both, so the top is the highest minimum on it.", "rev-vdW-DF2": 1.7, "r²SCAN+rVV10": 1.66, "optB88-vdW": 1.73, "RPBE": 1.77}], "agreement": {"margin": 0.05, "all methods but RPBE": {"on_each_member's_sign": {"agree": 4, "disagree": 0}, "on_each_pair's_order": {"agree": 6, "disagree": 0}}, "all methods": {"on_each_member's_sign": {"agree": 4, "disagree": 0}, "on_each_pair's_order": {"agree": 6, "disagree": 0}}, "r²SCAN+rVV10 against rev-vdW-DF2": {"on_each_member's_sign": {"agree": 4, "disagree": 0}, "on_each_pair's_order": {"agree": 6, "disagree": 0}, "mean_difference": 0.03, "mean_absolute_difference_as_percent_of_the_mean_size": 4.5, "mean_absolute_difference_in_changes_between_members_as_percent_of_their_mean_size": 11.9}, "optB88-vdW against rev-vdW-DF2": {"on_each_member's_sign": {"agree": 4, "disagree": 0}, "on_each_pair's_order": {"agree": 6, "disagree": 0}, "mean_difference": 0.0575, "mean_absolute_difference_as_percent_of_the_mean_size": 4.0, "mean_absolute_difference_in_changes_between_members_as_percent_of_their_mean_size": 6.8}, "RPBE against rev-vdW-DF2": {"on_each_member's_sign": {"agree": 4, "disagree": 0}, "on_each_pair's_order": {"agree": 6, "disagree": 0}, "mean_difference": 0.0625, "mean_absolute_difference_as_percent_of_the_mean_size": 8.8, "mean_absolute_difference_in_changes_between_members_as_percent_of_their_mean_size": 21.6}}}]}